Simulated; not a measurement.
{"series": "Core levels after adsorption of SF4 on Ru(0001)", "what_changes": "how the surface is ended", "about": "These values are gathered from the members' own records, and the series may have further members that aren't given here. A pair of members is compared in the methods that have both. The methods disagree on it if two put it in opposite orders, each by more than any stated margin, and it's otherwise too close to tell if one is within that margin. Signs are counted likewise. A percentage is null where the mean size is within the margin. Agreement between methods doesn't show that they're right.", "quantities": [{"quantity": "S 2p3/2 binding energy from the Fermi level, in eV", "methods_and_checks": ["Plane-wave PAW DFT in VASP 6.6.1, as the difference of total energies with and without a core hole, corrected on a surface for the hole's periodic images. Each functional takes the same structure, which r²SCAN+rVV10 in our DFT code relaxed, mostly from a learned potential's proposal. Each element's binding energies are tied to one measured line, so the functionals' agreement on their size shows little, and it's their changes between members that test them. The runs have a frozen core, and on our test molecules r²SCAN's 2p shifts of Al, Si, P and S were on average 6 to 7% larger than all-electron PySCF's, by up to 0.6 eV, and some metals' were off by as large a share or more. A small shift whose initial- and final-state parts nearly cancel can be off by a larger one. A member with unlike atoms of an element gives the sort that its note names. Unless the quantity names an element, that atom can be of another element from one member to the next, as the one that binds comes first. Outside metals each face has its own zero, its vacuum level, so a change of binding energy between faces includes that of their potentials, and spectra wouldn't show it as it stands. Members can differ in their site and coverage, and their own records have the known errors."], "members": [{"member": "bare Ru(0001)", "note": "2p3/2 of S in SF4, bonded to 4 F, and to 2 Ru of the surface; its sort is unchecked against measurements", "r²SCAN": 166.39, "RPBE": 166.27, "PBEsol": 166.26}, {"member": "Ru(0001), with a quarter layer of O in hcp hollows (2×2)", "note": "2p3/2 of S in SF4, bonded to 4 F, and to 2 Ru of the surface; its sort is unchecked against measurements", "r²SCAN": 166.71, "RPBE": 166.57, "PBEsol": 166.55}], "agreement": {"margin": 0.1, "all methods": {"on_each_member's_sign": {"agree": 2, "disagree": 0}, "on_each_pair's_order": {"agree": 1, "disagree": 0}}, "RPBE against r²SCAN": {"on_each_member's_sign": {"agree": 2, "disagree": 0}, "on_each_pair's_order": {"agree": 1, "disagree": 0}, "mean_difference": -0.13, "mean_absolute_difference_as_percent_of_the_mean_size": 0.1, "mean_absolute_difference_in_changes_between_members_as_percent_of_their_mean_size": 6.3}, "PBEsol against r²SCAN": {"on_each_member's_sign": {"agree": 2, "disagree": 0}, "on_each_pair's_order": {"agree": 1, "disagree": 0}, "mean_difference": -0.145, "mean_absolute_difference_as_percent_of_the_mean_size": 0.1, "mean_absolute_difference_in_changes_between_members_as_percent_of_their_mean_size": 9.4}}}, {"quantity": "shift from free SF4's S bonded to 4 F, in eV", "methods_and_checks": ["Plane-wave PAW DFT in VASP 6.6.1, as the difference of total energies with and without a core hole, corrected on a surface for the hole's periodic images. Each functional takes the same structure, which r²SCAN+rVV10 in our DFT code relaxed, mostly from a learned potential's proposal. Each element's binding energies are tied to one measured line, so the functionals' agreement on their size shows little, and it's their changes between members that test them. The runs have a frozen core, and on our test molecules r²SCAN's 2p shifts of Al, Si, P and S were on average 6 to 7% larger than all-electron PySCF's, by up to 0.6 eV, and some metals' were off by as large a share or more. A small shift whose initial- and final-state parts nearly cancel can be off by a larger one. A member with unlike atoms of an element gives the sort that its note names. Unless the quantity names an element, that atom can be of another element from one member to the next, as the one that binds comes first. Outside metals each face has its own zero, its vacuum level, so a change of binding energy between faces includes that of their potentials, and spectra wouldn't show it as it stands. Members can differ in their site and coverage, and their own records have the known errors."], "members": [{"member": "bare Ru(0001)", "note": "2p3/2 of S in SF4, bonded to 4 F, and to 2 Ru of the surface; counted from free SF4's S bonded to 4 F; its sort is unchecked against measurements", "r²SCAN": -5.97, "RPBE": -5.86, "PBEsol": -5.61}, {"member": "Ru(0001), with a quarter layer of O in hcp hollows (2×2)", "note": "2p3/2 of S in SF4, bonded to 4 F, and to 2 Ru of the surface; counted from free SF4's S bonded to 4 F; its sort is unchecked against measurements", "r²SCAN": -5.48, "RPBE": -5.41, "PBEsol": -5.19}], "agreement": {"margin": 0.1, "all methods": {"on_each_member's_sign": {"agree": 2, "disagree": 0}, "on_each_pair's_order": {"agree": 1, "disagree": 0}}, "RPBE against r²SCAN": {"on_each_member's_sign": {"agree": 2, "disagree": 0}, "on_each_pair's_order": {"agree": 1, "disagree": 0}, "mean_difference": 0.09, "mean_absolute_difference_as_percent_of_the_mean_size": 1.6, "mean_absolute_difference_in_changes_between_members_as_percent_of_their_mean_size": 8.2}, "PBEsol against r²SCAN": {"on_each_member's_sign": {"agree": 2, "disagree": 0}, "on_each_pair's_order": {"agree": 1, "disagree": 0}, "mean_difference": 0.325, "mean_absolute_difference_as_percent_of_the_mean_size": 5.7, "mean_absolute_difference_in_changes_between_members_as_percent_of_their_mean_size": 14.3}}}, {"quantity": "F 1s binding energy from the Fermi level, in eV", "methods_and_checks": ["Plane-wave PAW DFT in VASP 6.6.1, as the difference of total energies with and without a core hole, corrected on a surface for the hole's periodic images. Each functional takes the same structure, which r²SCAN+rVV10 in our DFT code relaxed, mostly from a learned potential's proposal. Each element's binding energies are tied to one measured line, so the functionals' agreement on their size shows little, and it's their changes between members that test them. The runs have a frozen core, and on our test molecules r²SCAN's 2p shifts of Al, Si, P and S were on average 6 to 7% larger than all-electron PySCF's, by up to 0.6 eV, and some metals' were off by as large a share or more. A small shift whose initial- and final-state parts nearly cancel can be off by a larger one. A member with unlike atoms of an element gives the sort that its note names. Unless the quantity names an element, that atom can be of another element from one member to the next, as the one that binds comes first. Outside metals each face has its own zero, its vacuum level, so a change of binding energy between faces includes that of their potentials, and spectra wouldn't show it as it stands. Members can differ in their site and coverage, and their own records have the known errors."], "members": [{"member": "bare Ru(0001)", "note": "1s of F in SF4, bonded to S, and to Ru of the surface; its sort is unchecked against measurements", "r²SCAN": 683.82, "RPBE": 683.77, "PBEsol": 683.87}, {"member": "Ru(0001), with a quarter layer of O in hcp hollows (2×2)", "note": "1s of F in SF4, bonded to S, and to Ru of the surface; its sort is unchecked against measurements", "r²SCAN": 683.88, "RPBE": 683.83, "PBEsol": 683.93}], "agreement": {"margin": 0.1, "all methods": {"on_each_member's_sign": {"agree": 2, "disagree": 0}, "on_each_pair's_order": {"agree": 0, "disagree": 0, "too_close_to_tell": 1}}, "RPBE against r²SCAN": {"on_each_member's_sign": {"agree": 2, "disagree": 0}, "on_each_pair's_order": {"agree": 0, "disagree": 0, "too_close_to_tell": 1}, "mean_difference": -0.05, "mean_absolute_difference_as_percent_of_the_mean_size": 0.0, "mean_absolute_difference_in_changes_between_members_as_percent_of_their_mean_size": null}, "PBEsol against r²SCAN": {"on_each_member's_sign": {"agree": 2, "disagree": 0}, "on_each_pair's_order": {"agree": 0, "disagree": 0, "too_close_to_tell": 1}, "mean_difference": 0.05, "mean_absolute_difference_as_percent_of_the_mean_size": 0.0, "mean_absolute_difference_in_changes_between_members_as_percent_of_their_mean_size": null}}}, {"quantity": "shift from free SF4's F bonded to S, in eV", "methods_and_checks": ["Plane-wave PAW DFT in VASP 6.6.1, as the difference of total energies with and without a core hole, corrected on a surface for the hole's periodic images. Each functional takes the same structure, which r²SCAN+rVV10 in our DFT code relaxed, mostly from a learned potential's proposal. Each element's binding energies are tied to one measured line, so the functionals' agreement on their size shows little, and it's their changes between members that test them. The runs have a frozen core, and on our test molecules r²SCAN's 2p shifts of Al, Si, P and S were on average 6 to 7% larger than all-electron PySCF's, by up to 0.6 eV, and some metals' were off by as large a share or more. A small shift whose initial- and final-state parts nearly cancel can be off by a larger one. A member with unlike atoms of an element gives the sort that its note names. Unless the quantity names an element, that atom can be of another element from one member to the next, as the one that binds comes first. Outside metals each face has its own zero, its vacuum level, so a change of binding energy between faces includes that of their potentials, and spectra wouldn't show it as it stands. Members can differ in their site and coverage, and their own records have the known errors."], "members": [{"member": "bare Ru(0001)", "note": "1s of F in SF4, bonded to S, and to Ru of the surface; counted from free SF4's F bonded to S (the mean of 2 such atoms, at 692.80 eV in r²SCAN); its sort is unchecked against measurements", "r²SCAN": -3.93, "RPBE": -3.99, "PBEsol": -3.77}, {"member": "Ru(0001), with a quarter layer of O in hcp hollows (2×2)", "note": "1s of F in SF4, bonded to S, and to Ru of the surface; counted from free SF4's F bonded to S (the mean of 2 such atoms, at 692.80 eV in r²SCAN); its sort is unchecked against measurements", "r²SCAN": -3.71, "RPBE": -3.77, "PBEsol": -3.58}], "agreement": {"margin": 0.1, "all methods": {"on_each_member's_sign": {"agree": 2, "disagree": 0}, "on_each_pair's_order": {"agree": 1, "disagree": 0}}, "RPBE against r²SCAN": {"on_each_member's_sign": {"agree": 2, "disagree": 0}, "on_each_pair's_order": {"agree": 1, "disagree": 0}, "mean_difference": -0.06, "mean_absolute_difference_as_percent_of_the_mean_size": 1.6, "mean_absolute_difference_in_changes_between_members_as_percent_of_their_mean_size": 0.0}, "PBEsol against r²SCAN": {"on_each_member's_sign": {"agree": 2, "disagree": 0}, "on_each_pair's_order": {"agree": 1, "disagree": 0}, "mean_difference": 0.145, "mean_absolute_difference_as_percent_of_the_mean_size": 3.8, "mean_absolute_difference_in_changes_between_members_as_percent_of_their_mean_size": 13.6}}}, {"quantity": "shift from the substrate's own line, of a surface atom that the species has changed, in eV", "methods_and_checks": ["Plane-wave PAW DFT in VASP 6.6.1, as the difference of total energies with and without a core hole, corrected on a surface for the hole's periodic images. Each functional takes the same structure, which r²SCAN+rVV10 in our DFT code relaxed, mostly from a learned potential's proposal. Each element's binding energies are tied to one measured line, so the functionals' agreement on their size shows little, and it's their changes between members that test them. The runs have a frozen core, and on our test molecules r²SCAN's 2p shifts of Al, Si, P and S were on average 6 to 7% larger than all-electron PySCF's, by up to 0.6 eV, and some metals' were off by as large a share or more. A small shift whose initial- and final-state parts nearly cancel can be off by a larger one. A member with unlike atoms of an element gives the sort that its note names. Unless the quantity names an element, that atom can be of another element from one member to the next, as the one that binds comes first. Outside metals each face has its own zero, its vacuum level, so a change of binding energy between faces includes that of their potentials, and spectra wouldn't show it as it stands. Members can differ in their site and coverage, and their own records have the known errors."], "members": [{"member": "bare Ru(0001)", "note": "3d5/2 of surface Ru bonded to 9 Ru, and to F of the species; its sort is unchecked against measurements", "r²SCAN": -0.2, "RPBE": -0.2, "PBEsol": -0.17}, {"member": "Ru(0001), with a quarter layer of O in hcp hollows (2×2)", "note": "3d5/2 of surface Ru bonded to 9 Ru, and to F of the species; its sort is unchecked against measurements", "r²SCAN": -0.43, "RPBE": -0.4, "PBEsol": -0.37}], "agreement": {"margin": 0.1, "all methods": {"on_each_member's_sign": {"agree": 2, "disagree": 0}, "on_each_pair's_order": {"agree": 1, "disagree": 0}}, "RPBE against r²SCAN": {"on_each_member's_sign": {"agree": 2, "disagree": 0}, "on_each_pair's_order": {"agree": 1, "disagree": 0}, "mean_difference": 0.015, "mean_absolute_difference_as_percent_of_the_mean_size": 4.8, "mean_absolute_difference_in_changes_between_members_as_percent_of_their_mean_size": 13.0}, "PBEsol against r²SCAN": {"on_each_member's_sign": {"agree": 2, "disagree": 0}, "on_each_pair's_order": {"agree": 1, "disagree": 0}, "mean_difference": 0.045, "mean_absolute_difference_as_percent_of_the_mean_size": 14.3, "mean_absolute_difference_in_changes_between_members_as_percent_of_their_mean_size": 13.0}}}]}